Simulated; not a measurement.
{"material": "Pbam Ru₅Si₃(010) on P4/mmm CoPt(001)", "family": "joints between two conductors", "design": {"substrate": "CoPt", "film": "Ru5Si3", "fit": 1}, "method": "One abrupt interface between two stoichiometric slabs in vacuum, at 0 K, with the film strained to the substrate. Indices are on the axes of each space group's standard setting. Each crystal was relaxed beforehand in r²SCAN+rVV10 in VASP. The learned potential PET-MAD ranked its faces and endings, and with D3 chose the arrangement, and but for magnetic metals and some other magnets set the film's thinning and inner displacements and each slab's far face, which DFT holds as they are. r²SCAN+rVV10 in our DFT code (PAW, 480 eV, dipole correction) relaxed up to 6 Å on each side of the interface, and the same atoms of each slab alone, for up to three pairs of endings. The values are those of the pair with the highest work of separation less the cost of its two cuts, which is the potential's less what the bare slabs gain in DFT.", "check_against_measurements": {"summary": "The works were compared with published values for 30 pairs. The 6 pairs of solid elements, whose values rest on estimated surface energies, were 0.27 J/m² off (root mean square), but the 24 of a metal on a carbide, nitride or boride, mostly measured as liquid drops and then raised by 28% (the median by which the solid metals' calculated surface energies exceed their liquids' measured surface tensions), were 1.3 J/m² too high on average, and their differences hardly beat predicting none (1.15 against 1.26 J/m²). The work functions of 41 faces, nearly all of elements, were 0.31 eV off, and 0.11 eV too low on average. Works between other compounds, and the distance, are unchecked. About a fifth of the library was added after this comparison: most of its magnets, ordered alloys and semimetals, every crystal of over 24 atoms, and those with Pr, Nd or a noble gas.", "properties": {"work of separation": {"bar": "missed, with an error in a change of 1.18 J/m², against a bar of 0.45 and 1.44 for predicting no change", "least_change_taken_as_resolved": "1.45 J/m²"}, "contact potential": {"bar": "missed, with an error in a change of 0.41 eV, against a bar of 0.30 and 0.82 for predicting no change", "least_change_taken_as_resolved": "0.45 eV"}}}, "warnings": ["Nothing tests whether the two crystals would react, or whether this interface could be grown. Other faces, endings or oxygen contents can give very different values."], "substrate": {"formula": "CoPt", "space_group": "P4/mmm", "lattice_lengths_A": [2.672, 2.672, 3.711], "face": "(001)", "cells_in_the_ending": 1, "outer_planes_before_relaxing": "Co, Pt at 1.9 Å", "bare_work_function_eV": 4.45}, "film": {"formula": "Ru5Si3", "space_group": "Pbam", "lattice_lengths_A": [5.232, 9.775, 4.016], "face": "(010)", "cells_in_the_ending": 1, "outer_planes_before_relaxing": "RuSi, RuSi at 1.2 Å, Ru at 2.2 Å, Ru at 2.7 Å", "note": "The lattice lengths are the unstrained crystal's, and the bare levels the strained film's.", "bare_work_function_eV": 4.59}, "fit": "2 cells of Ru₅Si₃(010) on 6 of CoPt(001), with [100] along [100], in 42.8 Å² and 96 atoms; the film is strained by +2.1% and −0.2% in the plane and −0.7% along its normal", "values": {"work_of_separation_J_per_m2": 4.42, "shortest_distance_across_A": 2.27, "contact_potential_eV": 0.14}, "standard_errors": {}, "definitions": {"work_of_separation_J_per_m2": "The energy to part the interface into two relaxed slabs, with the film still strained.", "shortest_distance_across_A": "The shortest distance between an atom of the substrate and one of the film.", "contact_potential_eV": "The film's work function less the substrate's, on the bare faces that join."}, "search": ["the learned potential PET-MAD, with D3's dispersion, relaxed 48 placings of 6 pairs of endings, and has a work of separation of 5.21 J/m² for this one", "CoPt ends, before relaxing and in one cell of its face, in Co, Pt at 1.9 Å", "Ru₅Si₃ ends, before relaxing and in one cell of its face, in RuSi, RuSi at 1.2 Å, Ru at 2.2 Å, Ru at 2.7 Å", "the potential has no spin, and was given Ni in place of Co", "in the search, ferromagnetic CoPt kept its bulk's structure throughout"], "other_endings": ["in the same DFT with Ru₅Si₃ ending in RuSi, Ru at 1.2 Å, Ru at 1.6 Å, RuSi at 2.6 Å, which ranks 0.15 J/m² behind: contact potential +0.20 eV and work of separation 4.26 J/m² (its joined cell's furthest atom, of Ru, moved 0.59 Å)", "in the same DFT with Ru₅Si₃ ending in RuSi, RuSi at 1.3 Å, RuSi at 2.5 Å, which ranks 0.39 J/m² behind: contact potential +0.41 eV and work of separation 4.31 J/m² (its joined cell's furthest atom, of Si, moved 0.40 Å)"], "bonding": "shortest distance across 2.27 Å (Si–Co, the film's atom first); contacts within 1.17 times their covalent radii and 0.7 Å of both atoms' shortest: Si–Co 16.3 per nm² at 2.27–2.71 Å, Ru–Co 28.0 per nm² at 2.41–3.11 Å", "structure": {"cell_A": [[5.344, 0.0, 0.0], [0.0, 8.016, 0.0], [0.0, 0.0, 40.96]], "symbols": "Pt Co Pt Co Pt Co Pt Co Pt Co Pt Co Pt Co Pt Co Pt Co Pt Co Pt Co Pt Co Pt Co Pt Co Pt Co Pt Co Pt Co Pt Co Pt Co Pt Co Pt Co Pt Co Pt Co Pt Co Ru Si Ru Ru Si Ru Ru Si Ru Si Ru Ru Si Ru Ru Si Ru Si Ru Ru Si Ru Ru Si Ru Si Ru Ru Si Ru Ru Si Ru Si Ru Ru Si Ru Ru Si Ru Si Ru Ru Si Ru Ru Si", "substrate_atoms": 48, "positions_from_the_learned_potential_A": [[1.34, 1.34, 6.66], [0.0, 0.0, 8.52], [1.34, 1.34, 10.37], [0.0, 0.0, 12.23], [1.34, 1.34, 14.08], [0.0, 0.0, 15.94], [1.34, 1.34, 17.79], [0.0, 0.0, 19.65], [1.34, 4.01, 6.66], [0.0, 2.67, 8.52], [1.34, 4.01, 10.37], [0.0, 2.67, 12.23], [1.34, 4.01, 14.08], [0.0, 2.67, 15.94], [1.34, 4.01, 17.79], [0.0, 2.67, 19.65], [1.34, 6.68, 6.66], [0.0, 5.34, 8.52], [1.34, 6.68, 10.37], [0.0, 5.34, 12.23], [1.34, 6.68, 14.08], [0.0, 5.34, 15.94], [1.34, 6.68, 17.79], [0.0, 5.34, 19.65], [4.01, 1.34, 6.66], [2.67, 0.0, 8.52], [4.01, 1.34, 10.37], [2.67, 0.0, 12.23], [4.01, 1.34, 14.08], [2.67, 0.0, 15.94], [4.01, 1.34, 17.79], [2.67, 0.0, 19.65], [4.01, 4.01, 6.66], [2.67, 2.67, 8.52], [4.01, 4.01, 10.37], [2.67, 2.67, 12.23], [4.01, 4.01, 14.08], [2.67, 2.67, 15.94], [4.01, 4.01, 17.79], [2.67, 2.67, 19.65], [4.01, 6.68, 6.66], [2.67, 5.34, 8.52], [4.01, 6.68, 10.37], [2.67, 5.34, 12.23], [4.01, 6.68, 14.08], [2.67, 5.34, 15.94], [4.01, 6.68, 17.79], [2.67, 5.34, 19.65], [1.08, 2.67, 34.3], [3.85, 2.67, 34.19], [2.21, 0.66, 33.53], [4.8, 0.67, 33.12], [0.62, 2.67, 32.05], [3.19, 2.67, 31.85], [1.39, 0.66, 30.94], [4.13, 0.66, 30.86], [5.01, 2.67, 29.78], [2.1, 2.67, 29.53], [3.26, 0.66, 28.67], [0.59, 0.66, 28.22], [4.77, 2.67, 27.37], [2.33, 2.67, 27.07], [4.09, 0.68, 26.03], [1.41, 0.69, 26.04], [0.53, 2.67, 24.95], [3.4, 2.67, 24.8], [2.21, 0.51, 23.84], [4.85, 0.5, 23.36], [0.27, 2.67, 22.6], [3.07, 2.67, 22.46], [1.36, 0.95, 21.41], [4.02, 0.94, 21.16], [1.08, 6.67, 34.3], [3.85, 6.68, 34.19], [2.21, 4.67, 33.53], [4.8, 4.67, 33.12], [0.62, 6.68, 32.05], [3.19, 6.68, 31.85], [1.39, 4.67, 30.94], [4.13, 4.67, 30.86], [5.01, 6.67, 29.78], [2.1, 6.68, 29.53], [3.26, 4.67, 28.67], [0.59, 4.67, 28.22], [4.77, 6.68, 27.37], [2.33, 6.67, 27.07], [4.09, 4.66, 26.03], [1.42, 4.64, 26.04], [0.5, 6.68, 25.07], [3.48, 6.68, 24.63], [2.2, 4.84, 23.84], [4.85, 4.84, 23.36], [0.9, 6.68, 22.49], [3.22, 6.68, 21.88], [1.36, 4.4, 21.41], [4.02, 4.4, 21.16]], "relaxed_positions_A": [[1.34, 1.34, 6.66], [0.0, 0.0, 8.52], [1.34, 1.34, 10.37], [0.0, 0.0, 12.23], [1.34, 1.34, 14.08], [0.01, 0.09, 15.92], [1.31, 1.35, 17.9], [-0.08, -0.13, 19.53], [1.34, 4.01, 6.66], [0.0, 2.67, 8.52], [1.34, 4.01, 10.37], [0.0, 2.67, 12.23], [1.34, 4.01, 14.08], [0.01, 2.67, 15.97], [1.31, 4.0, 17.91], [-0.11, 2.66, 19.96], [1.34, 6.68, 6.66], [0.0, 5.34, 8.52], [1.34, 6.68, 10.37], [0.0, 5.34, 12.23], [1.34, 6.68, 14.08], [0.01, 5.26, 15.92], [1.33, 6.68, 17.66], [-0.07, 5.48, 19.53], [4.01, 1.34, 6.66], [2.67, 0.0, 8.52], [4.01, 1.34, 10.37], [2.67, 0.0, 12.23], [4.01, 1.34, 14.08], [2.64, 0.09, 15.93], [3.98, 1.36, 17.85], [2.7, -0.16, 19.53], [4.01, 4.01, 6.66], [2.67, 2.67, 8.52], [4.01, 4.01, 10.37], [2.67, 2.67, 12.23], [4.01, 4.01, 14.08], [2.65, 2.67, 15.96], [3.99, 3.99, 17.85], [2.57, 2.67, 19.79], [4.01, 6.68, 6.66], [2.67, 5.34, 8.52], [4.01, 6.68, 10.37], [2.67, 5.34, 12.23], [4.01, 6.68, 14.08], [2.64, 5.26, 15.94], [4.0, 6.68, 17.59], [2.72, 5.51, 19.53], [1.05, 2.66, 34.31], [3.82, 2.67, 34.2], [2.18, 0.66, 33.54], [4.78, 0.66, 33.14], [0.59, 2.67, 32.06], [3.16, 2.67, 31.87], [1.36, 0.66, 30.95], [4.1, 0.66, 30.87], [4.98, 2.66, 29.79], [2.07, 2.67, 29.54], [3.23, 0.66, 28.68], [0.56, 0.66, 28.24], [4.74, 2.67, 27.38], [2.3, 2.66, 27.08], [4.08, 0.67, 26.06], [1.41, 0.68, 26.05], [0.52, 2.67, 24.95], [3.42, 2.67, 24.74], [2.25, 0.59, 23.85], [4.91, 0.59, 23.38], [0.62, 2.67, 22.57], [3.17, 2.67, 22.29], [1.39, 0.8, 21.3], [4.06, 0.81, 21.22], [1.05, 6.67, 34.31], [3.82, 6.68, 34.2], [2.18, 4.67, 33.54], [4.78, 4.67, 33.14], [0.59, 6.67, 32.06], [3.16, 6.67, 31.87], [1.36, 4.67, 30.95], [4.1, 4.67, 30.87], [4.98, 6.67, 29.79], [2.07, 6.68, 29.54], [3.23, 4.67, 28.68], [0.56, 4.67, 28.24], [4.74, 6.68, 27.38], [2.3, 6.67, 27.08], [4.08, 4.67, 26.06], [1.41, 4.65, 26.05], [0.52, 6.67, 25.04], [3.51, 6.67, 24.56], [2.25, 4.74, 23.85], [4.92, 4.74, 23.38], [0.94, 6.68, 22.62], [3.24, 6.67, 21.92], [1.39, 4.53, 21.29], [4.07, 4.52, 21.22]], "largest_force_eV_per_A": 0.055}, "run_times": ["structure search with the learned potential PET-MAD and D3 (96 atoms): 208 s on 16 vCPUs (AMD EPYC).", "r²SCAN+rVV10 relaxation of a slab in our DFT code (96 atoms): 5,014 s on 16 vCPUs (Intel Xeon).", "r²SCAN+rVV10 relaxation of a slab in our DFT code, 8 runs (48 to 96 atoms): 50 to 4,075 s each on 16 vCPUs (AMD EPYC, Intel Xeon).", "r²SCAN+rVV10 single point of a slab in our DFT code, 7 runs (48 to 96 atoms): 23 to 1,395 s each on 16 vCPUs (AMD EPYC, Intel Xeon)."]}